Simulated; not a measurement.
{"formula": "HfPtSi", "space_group": "Pnma", "property": "vacancy", "of": {"defect": "Si vacancy", "charge": 0}, "method": {"name": "r²SCAN supercell, relaxed in a fixed cell", "program": "dft", "known_error": "In 25 pure metals the vacancy's energy was 0.3 eV from the measured one on average and up to 1.1 eV off; no alloy or metallic compound was checked, and of magnetic compounds only two oxides, whose O vacancies were 0.3 and 0.9 eV too high."}, "notes": ["It is in a supercell of 48 atoms that repeats every 10.0 Å.", "In the compound the chemical potential of Si is at most its element's, and wherever it is lower, the vacancy costs less by as much.", "The values leave out spin–orbit coupling."], "values": {"formation_energy_with_its_atom_put_in_its_element_eV": 2.68, "the_same_with_no_atom_moved_eV": 3.17, "element_as": "Si (space group Fd-3m)", "change_of_net_moment_muB": 0.0}, "structure": {"cell": {"a": 6.565, "b": 3.887, "c": 7.524}, "sites": [["Hf", "4c", 0.0251, 0.25, 0.177], ["Pt", "4c", 0.145, 0.25, 0.5656], ["Si", "4c", 0.2611, 0.25, 0.8776]], "relaxed_in": "r²SCAN", "starting_structure": "a measured one from the Crystallography Open Database"}, "ground_state": {"method": "r²SCAN", "program": "dft", "energy_above_hull_meV_per_atom": 0, "magnetic_order": "none"}, "notes_on_the_results": {"notes": ["Relaxing moves the nearest atoms: 4 Pt by between 0.12 Å inwards and 0.02 Å outwards; 5 Hf by between 0.19 Å inwards and 0.01 Å outwards.", "A learned potential (PET-OMat) gave DFT its first guess, and found no other low minimum by pushing the atoms around this vacancy."]}, "run_times": {"this_property": ["The learned potential PET-OMat, relaxations of a supercell with a vacancy (47 atoms, 1 defect position): 30 s on 16 vCPUs (AMD EPYC).", "r²SCAN relaxation in a fixed cell, 2 runs (3×3×3 k-mesh): 51 s (48 atoms, 4 steps) and 64 s (47 atoms, 6 steps) on 16 vCPUs (AMD EPYC).", "r²SCAN single point, 4 runs (47 atoms): from 35 s (3×3×3 k-mesh) to 2.6 min (6×6×6 k-mesh) on 16 vCPUs (AMD EPYC), summing to 5.5 min.", "r²SCAN single point, 2 runs (12 atoms): 15 s (108 k-points) and 41 s (864 k-points) on 4 vCPUs.", "Together these used 2.2 vCPU-hours.", "Its runs, timed or not, include those on the perfect crystal, but not any shared ones behind its element's energy."]}}